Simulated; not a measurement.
{"formula": "RuNb3S6", "space_group": "P6_322", "property": "surface energy and work function", "of": {"face": "(1 0 -1 1)", "terminations": ["S, with Nb at 0.62 Å, S at 0.77 Å, S at 1.23 Å, Nb at 1.37 Å, S at 1.55 Å, S at 2.00 Å, Nb at 2.14 Å, S at 2.33 Å and Ru at 2.54 Å beneath it as cut", "S, with Nb at 0.60 Å, S at 0.78 Å, S at 1.22 Å, Nb at 1.37 Å, S at 1.55 Å and Ru at 1.77 Å beneath it as cut"]}, "method": {"name": "r²SCAN on a slab", "program": "dft", "known_error": "In our r²SCAN tests on four faces of Fe and Ni, work functions were 0.25 to 1.0 eV too low, and Fe's mean surface energy matched measurement; other magnets' are untested."}, "notes": ["The slab was started in the crystal's magnetic order, and no other was tried at the face.", "The surface stress is rough: in our test on one face of a metal, it went from 0.8 to 1.9 N/m with the mesh and the thickness.", "The cut isn't flat, but goes round some atoms.", "The slab's two sides differ, so its energy and stress are their means, and any pair of numbers is in the order of the terminations.", "The slab is bare and stoichiometric. A learned potential (PET-OMat) chose its cut and starting positions, from which r²SCAN relaxed it, with its middle held. A reconstruction may have been missed, and no other thickness was tried."], "caution": "The crystal's structure or ground state is in some doubt; see the notes after the results.", "structure": {"cell": {"a": 5.789, "c": 11.918}, "sites": [["Ru", "2c", "1/3", "2/3", 0.25], ["Nb", "2a", 0, 0, 0], ["Nb", "4f", "1/3", "2/3", 0.5029], ["S", "12i", 0.002, 0.3342, 0.3688]], "relaxed_in": "r²SCAN", "starting_structure": "a calculated one from the Open Quantum Materials Database", "slab": {"atoms": 60, "thickness_A": 13.9, "surface_cell": {"a": 5.79, "b": 13.25, "gamma": 77.4}}}, "values": {"mean_surface_energy_J_per_m2": 1.53, "work_function_eV": [4.58, 4.62], "mean_tensile_surface_stress_averaged_over_directions_N_per_m": 0.7, "outer_atoms_move_out_from_slab_middle_A": [{"S": 0.05}, {"S": 0.01}]}, "ground_state": {"method": "r²SCAN", "program": "dft", "energy_above_hull_meV_per_atom": 0, "magnetic_order": "antiferromagnetic"}, "notes_on_the_results": {"notes": ["The cut breaks 10.7 Nb–Nb (3.34 Å), 10.7 Nb–S (2.47 to 2.50 Å) and 4.0 Ru–S (2.39 Å) bonds per nm², for the two new faces together.", "Another cut of this face gives 1.51 J/m², as the mean of its two sides.", "The remaining notes are on the crystal's structure and ground state.", "Only some starts reach its moments, and DFT often gives such a metal moments that the real one lacks, so this one's may not be real."]}, "run_times": {"this_property": ["The learned potential PET-OMat, first guess at the structure, which DFT may not use (20 atoms): 13 s on 4 vCPUs (AMD EPYC).", "The learned potential PET-OMat, screening and relaxations of candidate slabs, 4 runs: from 44 s (at most 96 atoms, 1 face) to 3.0 min (at most 96 atoms, 8 faces) on 16 vCPUs (AMD EPYC), summing to 7.0 min.", "r²SCAN relaxation in a fixed cell, 8 runs (spin-polarised, cell with vacuum): from 45 s (20 atoms, 49 k-points, 5 steps) to 15 min (60 atoms, 28 k-points, 8 steps) on 16 vCPUs (Intel Xeon), summing to 68 min.", "r²SCAN single point, 15 runs: from 33 s (20 atoms, 100 k-points, spin-polarised, cell with vacuum) to 16 min (60 atoms, 50 k-points, spin-polarised, cell with vacuum) on 16 vCPUs (Intel Xeon), summing to 91 min.", "Together these used 44 vCPU-hours.", "These runs were for 6 cuts of its faces together."]}}